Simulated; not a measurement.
{"formula": "BaSi", "space_group": "Cmcm", "property": "orbital make-up of the electronic states", "method": {"name": "r²SCAN, with Löwdin's projections of the states", "program": "our DFT code", "known_error": "In our tests on 61 crystals, our DFT code and VASP agreed within 0.05 eV on a centre and 1 point on a share nine times in ten, but another choice of orbitals often changes a share by 10 to 60% of itself, and typically moves a centre by 0.1 eV, or by 0.3 for an early metal's d and 0.7 for a metal's p."}, "notes": ["Our DFT code projects the states on free atoms' orbitals, made orthogonal by Löwdin's method, and our own script averages over energy, so counts and shares are approximate.", "A shell's centre is the mean energy of the middle 80% of its filled states, over all its element's atoms, and its marks are the means around their 10% and 90% points. Its count includes its share of the bonds, so a formally empty shell has one too.", "Energies are from the Fermi level, and states are counted down to −17 eV. A shell may have gaps between its marks, so its centre is a mean and needn't be a level. Weight in a distant band can pull a mark far out, and the centre too.", "Densities of states are of both spins, and are converged to about 5%, except beside narrow peaks and in dips. Those at the Fermi level are averaged over about 0.1 eV, so beside a steep edge they take in its tail.", "The rest of the states lies in shells that aren't named, such as most elements' outer s, or in no orbital, as between the atoms. Most metals' empty p shells aren't projected on, so their neighbours' counts and shares take in part of that weight.", "The empty d shell of Ba is projected on for the shares, and not for the counts.", "The d shell of Ba is wide enough to take in part of the neighbours' states, so its weight at the Fermi level can be too high.", "These states are calculated without spin–orbit coupling, which would split Ba 5p.", "The remaining notes are on the crystal's structure and ground state.", "A crystal with this formula and space group has been made, but this one began from another, predicted structure, and needn't have the same arrangement of atoms."], "values": {"filled_shells": {"Ba 5p": {"electrons_per_atom": 6.0, "centre_eV": -14.05, "lower_mark_eV": -14.5, "upper_mark_eV": -13.5}, "Si 3p": {"electrons_per_atom": 3.6, "centre_eV": -2.23, "lower_mark_eV": -6.7, "upper_mark_eV": -0.7}}, "states_at_the_fermi_level_per_eV_per_atom": 0.38, "mean_states_per_eV_per_atom_in_ranges_from_the_fermi_level": {"−1.5 to 0 eV": 0.54, "−0.3 to 0 eV": 0.35, "0 to 0.3 eV": 0.41, "0 to 1.5 eV": 0.6}, "shares_at_the_fermi_level_percent": {"Ba 5d": 67, "Si 3p": 21, "the rest": 12}, "states_at_the_fermi_level_per_eV_per_atom_of_its_element": {"Ba 5d": 0.51, "Si 3p": 0.16}}, "structure": {"cell": {"a": 5.108, "b": 13.902, "c": 7.132}, "sites": [["Ba", "4c", 0, 0.0548, 0.25], ["Ba", "4c", 0, 0.7754, 0.25], ["Si", "8f", 0, 0.4194, 0.0781]], "relaxed_in": "r²SCAN", "starting_structure": "a calculated one from the Alexandria database"}, "ground_state": {"method": "r²SCAN", "program": "our DFT code", "energy_above_hull_meV_per_atom": 13, "magnetic_order": "none"}, "notes_on_the_results": {"notes": ["Within 1.5 eV of the Fermi level the density of states, per eV and atom and averaged over about 0.1 eV, is highest (0.77) at +0.90 eV. Within 1.5 eV of the Fermi level it is lowest (0.34) at −0.10 eV.", "The remaining notes are on the crystal's structure and ground state.", "The crystal lies 13 meV per atom above another structure of this formula, a measured one (COD 2311051) in space group Cmcm too but with its atoms arranged differently."]}, "run_times": {"this_property": ["Our DFT code, r²SCAN single point with density of states, 2 runs (8 atoms, 320 k-points, 1,764-point k-mesh for the density of states): 29 to 39 s each on 16 vCPUs (Intel Xeon).", "Of these, the runs added for the analysis of the shells (methods run: r²SCAN) used 7.7 vCPU-minutes.", "Of these, the runs added for the analysis of the Fermi level (methods run: r²SCAN) used 10 vCPU-minutes.", "A calculation may also rest on runs that weren't added for it."]}}